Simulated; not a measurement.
{"formula": "Cu2ZnSiTeS3", "space_group": "Cm", "property": "doping limits", "method": {"name": "r²SCAN supercells of the charged native defects, at one k-point, corrected for their size, and set against HSE06's band edges", "program": "VASP 6.6.1, with our DFT code for the band edges and the permittivity, and pydefect 0.10.1 for the correction", "known_error": "Where two crystals' limits differed by 0.75 eV or more, the one with the lower value had reached the higher measured carrier density in 26 of 26 p-type pairs, mostly against three oxides, and 36 of 47 n-type ones, and in wide gaps the limits can be too hopeful by 0.7 eV or more."}, "notes": ["A limit is the Fermi level at which the first of these native defects costs nothing, and says nothing of whether a dopant dissolves or is shallow.", "The remaining notes are on the crystal's structure and ground state.", "r²SCAN puts Cu's and Ag's filled d levels too high, so such a compound's gap is typically 0.6 to 1.1 eV too narrow, and can close."], "values": {"host_band_gap_eV": 1.85, "p_type_limit_above_valence_band_eV": 0.04, "n_type_limit_below_conduction_band_eV": 1.18, "growth_for_these_limits": "the only one that competing phases leave"}, "structure": {"cell": {"a": 7.723, "b": 7.565, "c": 6.612, "beta": 124.77}, "sites": [["Cu", "4b", 0, 0.2187, 0], ["Zn", "2a", 0.4912, 0, 0.46], ["Si", "2a", 0.9632, 0, 0.4617], ["Te", "2a", 0.3554, 0, 0.7403], ["S", "2a", 0.8618, 0, 0.7052], ["S", "4b", 0.3581, 0.2681, 0.2246]], "relaxed_in": "r²SCAN", "starting_structure": "a calculated one from the Open Quantum Materials Database"}, "ground_state": {"method": "r²SCAN", "program": "our DFT code", "energy_above_hull_meV_per_atom": 50, "magnetic_order": "none"}, "notes_on_the_results": {"notes": ["The limits are from vacancies of Cu, Zn, Si, Te and S; the vacancy of a whole SiTeS₃ ion; interstitial Cu, Zn, Si, Te and S; the antisites S on Cu, S on Zn, S on Si, Te on Cu, Te on Zn, Te on Si, Cu on S, Cu on Te, Zn on S, Zn on Te, Zn on Cu, Si on Cu, Si on Zn, Cu on Zn, Cu on Si, Zn on Si, Si on S and Si on Te. Net charges are in brackets, with any spin. With its electrons paired, each is taken at its usual charges, or, if it has none, at growing charges of both signs, up to one that is too great for it, and beyond 4 only as far as its ions' full charges lead. Unpaired electrons are tried where one of those states has a level for them. A listed state needn't be the defect's stable one anywhere in the gap, and at a high charge may include carriers that the host traps beside it. No molecular ion was calculated as an interstitial. The supercell has 48 atoms, and its images lie 10.1 Å apart. There, at one mean-value k-point, away from Γ, VASP relaxed 128 defect structures with PBEsol, and then, with r²SCAN, each defect's best at each charge that it held. A relaxation stops, often at its first step in the second functional, once it is predicted to gain under 4 meV more in the first or 8 meV in the second, and that gain is counted. One that runs out of steps may have up to 50 meV left. The size correction (after Kumagai and Oba) uses a static permittivity of 9.5 to 10.7 by axis.", "Aligned by the mean electrostatic potential, HSE06's valence-band top lies 0.56 eV below r²SCAN's, and its conduction-band bottom 0.11 eV above r²SCAN's, whose gap is 1.18 eV with the supercell's settings. These values leave out spin–orbit coupling, which hardly changes the ground state's gap. The chemical potentials are bounded by the crystal's competing phases, calculated in our DFT code with r²SCAN at 0 K. Any lower form of its own formula is ignored. These energies put the crystal 50 meV per atom above its competing phases of other formulas, so it is taken as level with them, which narrows the chemical potentials' range or fixes them.", "p-type limit: 0.04 eV, counted from the valence-band top into the gap. With the Fermi level there, Zn on Cu (+) costs nothing. By HSE06's edges that is too near the edge to tell whether p-type doping is hindered. This is with chemical potentials, counted from the elements at 0 K, of −0.06 eV for Cu, −0.95 eV for Zn, −0.18 eV for Si, −0.18 eV for Te and −1.05 eV for S, in equilibrium with solid Cu₄Si from our own calculations, solid SiS₂ from the Materials Project, solid ZnTe from the Materials Project, solid Cu₃SiTe₄ from Alexandria and solid Cu₂ZnSiS₄ from the Materials Project. The limit depends on how stable solid Cu₄Si and solid Cu₃SiTe₄ really are, for which only a predicted structure was used.", "In that growth, with the Fermi level at the valence-band top, the formation energies, in the order in which the donors would pin it, are −0.04 eV for Zn on Cu (+), 0.85 eV for Si on Zn (2+), 1.65 eV for Si on Cu (3+), 0.86 eV for interstitial Cu (+), 1.73 eV for interstitial Zn (2+), 3.80 eV for the SiTeS₃ vacancy (4+), 1.14 eV for Si on Zn (+, spin 1/2), 2.54 eV for Zn on Te (2+), 2.67 eV for the S vacancy (2+), 2.72 eV for interstitial Si (2+), 3.19 eV for Zn on S (2+), 1.62 eV for Cu on S (+), 1.96 eV for Cu on Te (+), 2.30 eV for the S vacancy (+, spin 1/2), 2.68 eV for Te on Cu (+), 2.78 eV for interstitial Zn (+, spin 1/2), 2.97 eV for Zn on S (+, spin 1/2), 3.45 eV for interstitial Si (+, spin 1/2) and 4.01 eV for S on Cu (+). Where a defect costs more at a greater charge, by these energies it never takes that charge with the Fermi level in the gap. Zn on Cu (+) has 3 S at 2.35 Å and 1 Te at 2.56 Å, where Cu had 3 S at 2.30 Å and 1 Te at 2.56 Å.", "n-type limit: 1.18 eV, counted from the conduction-band bottom into the gap. With the Fermi level there, Cu on Zn (−) costs nothing. This is in the same growth. The limit depends on how stable solid Cu₄Si and solid Cu₃SiTe₄ really are, for which only a predicted structure was used.", "In that growth, with the Fermi level at the conduction-band bottom, the formation energies, in the order in which the acceptors would pin it, are −1.18 eV for Cu on Zn (−), −1.02 eV for the Cu vacancy (−), −1.57 eV for the Zn vacancy (2−), −1.00 eV for Zn on Si (2−), −0.26 eV for the Zn vacancy (−, spin 1/2), −0.47 eV for Cu on Si (2−, spin 1/2), −0.53 eV for Cu on Si (3−), 0.76 eV for the Si vacancy (4−), 0.63 eV for the Si vacancy (3−, spin 1/2), 0.23 eV for Zn on Si (−, spin 1/2), 0.84 eV for Si on Te (2−), 0.89 eV for the S vacancy (2−), 1.41 eV for Cu on Te (3−), 0.97 eV for the Te vacancy (2−), 1.03 eV for Si on S (2−), 1.87 eV for Cu on S (3−), 2.47 eV for Zn on Te (3−, spin 1/2), 3.38 eV for Zn on Te (4−), 1.74 eV for Cu on S (2−, spin 1/2), 3.52 eV for Zn on S (4−), 0.90 eV for Si on Te (−, spin 1/2), 2.86 eV for Zn on S (3−, spin 1/2), 2.07 eV for interstitial S (2−), 2.25 eV for Zn on S (2−), 1.18 eV for the S vacancy (−, spin 1/2), 1.34 eV for Si on S (−, spin 1/2), 2.75 eV for Zn on Te (2−), 1.48 eV for the Te vacancy (−, spin 1/2), 1.48 eV for Cu on S (−), 3.38 eV for interstitial Te (2−), 1.76 eV for Cu on Te (−), 2.27 eV for Zn on S (−, spin 1/2), 2.35 eV for interstitial S (−, spin 1/2) and 2.54 eV for Zn on Te (−, spin 1/2). Where a defect costs more at a greater charge, by these energies it never takes that charge with the Fermi level in the gap. For interstitial Te (3−) there is only a rough estimate from PBEsol, by which it would pin the Fermi level later. Cu on Zn (−) has 3 S at 2.29 to 2.35 Å and 1 Te at 2.56 Å, where Zn had 3 S at 2.35 to 2.40 Å and 1 Te at 2.60 Å.", "The Te vacancy (2+), the Te vacancy (+), interstitial Si (4+), interstitial Si (3+), S on Cu (3+), S on Cu (2+), S on Zn (4+), S on Zn (2+), S on Zn (3+), S on Zn (+), S on Si (2+), S on Si (+), Te on Cu (3+), Te on Cu (2+), Te on Zn (4+), Te on Zn (2+), Te on Zn (3+), Te on Zn (+), Te on Si (2+), Te on Si (+), Cu on S (3+), Cu on S (2+), Cu on Te (3+), Cu on Te (2+), Zn on S (4+), Zn on S (3+), Zn on Te (4+), Zn on Te (+), Zn on Te (3+) and Si on Cu (2+) are left out, since each doesn't hold that charge here, and takes electrons from the valence band or from distant atoms. Whether a defect holds a charge was tested only in PBEsol or r²SCAN, so a state that is left out might be held with the Fermi level between r²SCAN's band edge and HSE06's. The p-type limit lies beyond r²SCAN's own band edge, so such a state could pin the Fermi level sooner. A hole or an electron in a wide orbital that is made of a band's own states is taken to move with that band's edge from r²SCAN to HSE06. The formation energies above include that change, which is 1.11 eV for the S vacancy (2+), 0.56 eV for the S vacancy (+, spin 1/2), 1.11 eV for S on Cu (+), 1.11 eV for Zn on S (2+), 0.56 eV for Zn on S (+, spin 1/2), 0.56 eV for the Zn vacancy (−, spin 1/2) and 0.56 eV for Zn on Si (−, spin 1/2)."]}, "run_times": {"this_property": ["Our DFT code, r²SCAN single point (8 atoms, 60 k-points): 8 s on 4 vCPUs (AMD EPYC).", "Our DFT code, HSE06 single point with band energies (8 atoms, 100 k-points, bands at 3 k-points): 75 s on 16 vCPUs (AMD EPYC).", "Our DFT code, r²SCAN single point with band energies (8 atoms, 128 k-points, bands at 4 k-points): 14 s on 4 vCPUs (AMD EPYC).", "Our DFT code, r²SCAN DFPT Γ-point phonons, permittivity and Born charges with their ground state (8 atoms, 128 k-points, further k-points of its own for the field's response): 55 s on 16 vCPUs (AMD EPYC).", "pydefect, finite-size charge corrections, 182 runs: 2 to 3 s each on 4 vCPUs, summing to 6.6 min.", "Its runs, timed or not, include those on the perfect crystal, and any on an element, but not those behind its hull of competing phases."]}}